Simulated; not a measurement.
{"formula": "Ba2GdMoO6", "space_group": "C2/m", "property": "band gap", "method": {"name": "HSE06, without phonons or spin–orbit coupling", "program": "dft", "known_error": "In our one test on a magnet of a 4d or 5d metal HSE06's gap was about 2 eV wider than the measured one, and in 44 magnetic insulators of 3d metals it missed by 0.7 eV on average."}, "notes": ["Those differ slightly, which adds to the error of any difference between the runs, and can by itself fail a check.", "Whether the gap is direct is judged in the zone of the magnetic cell, which is twice as large as the crystal's primitive cell and folds its bands.", "HSE06 with spin–orbit coupling isn't set up here for magnets.", "An atomic sphere holds only a third to three quarters of a 4d or 5d ion's spin.", "The remaining notes are on the crystal's structure and ground state.", "The gap in r²SCAN+U may be too narrow, but a U on Mo or W can also open a gap in a crystal that is really a metal.", "r²SCAN+U can choose the wrong magnetic order, or give one to a crystal that really has none."], "caution": "Some of these results are doubtful; see the notes after them.", "values": {"band_gap_eV": 1.22, "gap_type": "indirect", "least_direct_gap_eV": 1.26, "band_gap_with_spin_orbit_eV": null, "sizes_of_the_largest_moments_within_atomic_spheres_μB": {"Gd": 6.85, "Mo": 0.5}}, "structure": {"cell": {"a": 8.336, "b": 8.566, "c": 5.948, "beta": 134.45}, "sites": [["Ba", "4g", 0, 0.2516, 0], ["Gd", "2c", 0, 0, 0.5], ["Mo", "2d", 0, 0.5, 0.5], ["O", "4h", 0, 0.2642, 0.5], ["O", "4i", 0.2419, 0, 0.438], ["O", "4i", 0.2963, 0, 0.0289]], "relaxed_in": "r²SCAN+U (U = 2.7 eV on Mo)", "starting_structure": "a calculated one from the Materials Project"}, "ground_state": {"method": "r²SCAN+U", "program": "dft", "energy_above_hull_meV_per_atom": 0, "band_gap_eV": 0.87, "magnetic_order": "antiferromagnetic"}, "notes_on_the_results": {"notes": ["HSE06 can hold up moments and open a false gap in a compound of a 4d or 5d metal that is really a metal, as many ruthenates and molybdates are.", "The remaining notes are on the crystal's structure and ground state.", "The crystal's relaxation began in space group P-1 with 10 atoms in the primitive cell, and ended within 0.03 Å of the higher symmetry of space group C2/m."]}, "run_times": {"this_property": ["HSE06 single point with band energies (20 atoms, 24 k-points, bands at 7 k-points, spin-polarised): 63 s on 16 vCPUs (AMD EPYC).", "PBEsol+U single point, 2 runs (20 atoms, 8 k-points, spin-polarised): 9 to 11 s each on 4 vCPUs (AMD EPYC).", "PBEsol+U search for the lowest filling of the orbitals (20 atoms, 8 k-points, spin-polarised, light settings): 2.2 min on 4 vCPUs (AMD EPYC).", "HSE06 single point with band energies (20 atoms, 24 k-points, bands at 7 k-points, spin-polarised): 7.2 min on 16 vCPUs (AMD EPYC).", "Together these used 2.4 vCPU-hours."]}}